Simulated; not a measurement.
{"formula": "ZrNb4Ru5", "space_group": "P4/mmm", "property": "electric field gradients and quadrupole couplings", "method": {"name": "r²SCAN", "program": "dft", "known_error": "In our tests on 74 crystals, none a known magnet or with a U, 83 quadrupole couplings lay typically 10% from the measured ones, but small ones can be far off, and in four salts with nearly degenerate d orbitals Fe's Mössbauer splittings were mostly 1.6 to 3 times too large."}, "notes": ["The gradients are for atoms at rest. Vzz is the tensor's principal value of largest size. A coupling is the size of eQVzz/h, for the isotope's tabulated quadrupole moment Q (Stone, IAEA, INDC(NDS)-0833, 2021). A site's number counts its element's sites in the structure's order.", "The gradients are those of the magnetic state, whose order, uneven filling of the orbitals or slight distortion can give a site a gradient or an asymmetry that the structure's symmetry forbids. Where it makes a site's atoms differ, the largest is given. An NQR line leaves out the hyperfine field of that order, which would split it."], "caution": "Some of these results are doubtful; see the notes after them.", "values": {"sites": {"Zr": {"Vzz_1e21_V_per_m2": null}, "Nb1": {"Vzz_1e21_V_per_m2": -0.26, "asymmetry": 0.0, "Vzz_axis": "along c (towards a neighbouring Nb)", "isotope": "93Nb", "quadrupole_coupling_size_MHz": 1.99, "highest_NQR_line_MHz": 0.332}, "Nb2": {"Vzz_1e21_V_per_m2": -0.5, "asymmetry": 0.0, "Vzz_axis": "along c", "isotope": "93Nb", "quadrupole_coupling_size_MHz": 3.85, "highest_NQR_line_MHz": 0.642}, "Ru1": {"Vzz_1e21_V_per_m2": -3.1, "asymmetry": 0.0, "isotope": "101Ru", "quadrupole_coupling_size_MHz": 34.5, "highest_NQR_line_MHz": 10.3}, "Ru2": {"Vzz_1e21_V_per_m2": -0.42, "asymmetry": 0.0, "isotope": "101Ru", "quadrupole_coupling_size_MHz": 4.67, "highest_NQR_line_MHz": 1.4}, "Ru3": {"Vzz_1e21_V_per_m2": -3.18, "asymmetry": 0.0, "isotope": "101Ru", "quadrupole_coupling_size_MHz": 35.4, "highest_NQR_line_MHz": 10.6}}}, "structure": {"cell": {"a": 3.212, "c": 15.607}, "sites": [["Zr", "1a", 0, 0, 0], ["Nb", "2g", 0, 0, 0.2051], ["Nb", "2g", 0, 0, 0.4016], ["Ru", "1d", 0.5, 0.5, 0.5], ["Ru", "2h", 0.5, 0.5, 0.1062], ["Ru", "2h", 0.5, 0.5, 0.3042]], "relaxed_in": "r²SCAN", "starting_structure": "a calculated one from the Alexandria database"}, "ground_state": {"method": "r²SCAN", "program": "dft", "energy_above_hull_meV_per_atom": 82, "magnetic_order": "ferromagnetic", "kind_of_order_is_decided_in_this_method": false}, "notes_on_the_results": {"notes": ["In 10²¹ V/m², Vzz comes out as +0.11 (asymmetry 0.00) at Zr. That isn't given as a value, since it changes much with the k-points.", "At Nb1, a coarser mesh of k-points changes the gradient by 13%.", "By Löwdin's projections, Nb1's d orbitals hold 4.12 electrons, and dxy + dx²−y² − (dxz + dyz)/2 − dz² is −0.02, with z along the axis of Vzz; Nb2's d orbitals hold 4.14 electrons, and dxy + dx²−y² − (dxz + dyz)/2 − dz² is −0.05, with z along the axis of Vzz. These counts move charge from anions to cations, so they compare only between sites with like neighbours, and to about 0.03 electron. A positive imbalance makes Vzz more positive, but uneven p orbitals, which aren't counted, often outweigh it.", "At Ru1, Ru2 and Ru3, a coarser mesh of k-points may change the gradient by up to a quarter, or by 0.04 × 10²¹ V/m² where it is small.", "The remaining notes are on the crystal's structure and ground state.", "The magnetic order is undecided, since the lowest states are too close to rank with confidence. DFT often gives a metal weak moments that the real one lacks, so this one's may not be real.", "The ground state leaves out spin–orbit coupling, which is strong on Ru, and can change or remove the moments, and with them the order and any gap."]}, "run_times": {"this_property": ["r²SCAN single point with electric field gradients, 2 runs (10 atoms, spin-polarised): 48 s (1,176 k-points) and 1.8 min (2,592 k-points) on 16 vCPUs.", "r²SCAN single point (10 atoms, 576 k-points, spin-polarised): 44 s on 16 vCPUs (Intel Xeon).", "Together these used 53 vCPU-minutes."]}}